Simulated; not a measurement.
{"formula": "CsCuCrCl6", "space_group": "C2", "property": "relaxed structure and formation energy", "method": {"name": "r²SCAN+U+rVV10 (U = 1 eV on Cr)", "program": "dft", "known_error": "On oxides and halides with a U in our tests, it missed measured formation enthalpies by 0.03 eV per atom and volumes by 2% on average. Its competing phases and elements may have used any of our builds. Put on one zero, their energies agreed within 0.13 meV per atom in nine of ten, but about one magnetic run in fifty ended in another state."}, "notes": ["A learned potential took the relaxation's first steps, and DFT finished it. No distortion of lower symmetry was looked for, except any that an order of spins or orbitals brings, so the crystal may be unstable against one.", "The hull is built from a list of measured and predicted phases of these elements, in the same method. Most of those were relaxed by a learned potential and then loosely by DFT, which in a few left the potential's cell as it was.", "The energies of the metals with a U, and of O₂, F₂ and Cl₂, each have a shift that is fitted to measured formation enthalpies.", "A label such as Cl1 counts that element's sites, in the structure's order.", "The formation energy is relative to bcc Cs, fcc Cu, Cr's fitted energy and Cl₂'s fitted energy.", "Our list of phases has no other structure of this formula, so none was compared.", "r²SCAN binds monovalent Cu in halides too weakly against divalent Cu and the metal, by 0.3 to 0.5 eV for each Cu atom in our tests against measurement. So it makes the real CuCl, CuBr and CuI unstable, and halides with less Cu too stable.", "Its gap is called direct or indirect in the zone of the magnetic cell, which is twice as large as the crystal's primitive cell and folds its bands.", "r²SCAN+U+rVV10 can choose the wrong magnetic order, or give one to a crystal that really has none."], "caution": "Some of these results are doubtful; see the notes after them.", "values": {"formation_energy_eV_per_atom": -1.373, "energy_above_hull_meV_per_atom": 61, "band_gap_eV": 0.96, "gap_is_direct": true, "least_direct_gap_eV": 0.96, "density_g_per_cm3": 2.97, "volume_Å3_per_atom": 28.63, "magnetic_order": "antiferromagnetic", "kind_of_order_is_decided_in_this_method": true, "net_moment_μB_per_formula_unit": 0.0, "dimensions_of_bonding": 3, "is_polar": true, "nearest_neighbours_Å": {"Cu–Cl": 2.3, "Cr–Cl": 2.32, "Cs–Cl": 3.39}, "neighbours": {"Cs": "8 Cl (6 at 3.39 to 3.45 and 2 at 4.33 Å) [4 more Cl at 4.86 to 4.88 Å]", "Cu": "6 Cl (2 at 2.30, 2 at 2.31 and 2 at 2.72 Å) [CuCl₆ octahedron, uneven bonds, angles 80 to 96°]", "Cr": "6 Cl (2 at 2.32, 2 at 2.37 and 2 at 2.38 Å) [CrCl₆ octahedron, angles 82 to 100°]", "Cl1": "1 Cu at 2.30 Å, 1 Cr at 2.38 Å (Cu–Cl–Cr 97°) and 1 Cs at 3.40 Å", "Cl2": "1 Cr at 2.32 Å, 1 Cu at 2.72 Å (Cr–Cl–Cu 91°) and 2 Cs at 3.45 and 4.33 Å", "Cl3": "1 Cu at 2.31 Å, 1 Cr at 2.37 Å (Cu–Cl–Cr 101°) and 1 Cs at 3.39 Å"}, "shortest_distances_of_other_pairs_Å": {"Cu–Cr": 3.5}, "lowest_mixture_of_other_formulas": [{"formula": "Cs3Cr2Cl9", "space_group": "P6_3/mmc", "share_of_atoms": 0.518, "formation_energy_eV_per_atom": -1.889, "structure_is_from": "the Materials Project"}, {"formula": "CuCl2", "space_group": "C2/m", "share_of_atoms": 0.333, "formation_energy_eV_per_atom": -0.73, "structure_is_from": "the Materials Project"}, {"formula": "CrCl3", "space_group": "R-3", "share_of_atoms": 0.148, "formation_energy_eV_per_atom": -1.428, "structure_is_from": "the Materials Project"}], "energy_above_that_mixture_meV_per_atom": 61}, "structure": {"cell": {"a": 6.394, "b": 10.364, "c": 7.787, "beta": 92.9}, "sites": [["Cs", "2a", 0, 0, 0], ["Cu", "2b", 0, 0.3052, 0.5], ["Cr", "2b", 0, 0.6425, 0.5], ["Cl", "4c", 0.128, 0.4687, 0.6758], ["Cl", "4c", 0.1588, 0.7865, 0.6931], ["Cl", "4c", 0.1893, 0.1499, 0.6536]], "relaxed_in": "r²SCAN+U+rVV10 (U = 1 eV on Cr)", "before_relaxation": {"source": "a calculated one from the Alexandria database", "space_group": "P312", "cell": {"a": 6.305, "c": 7.845}, "sites": [["Cs", "1a", 0, 0, 0], ["Cu", "1d", "1/3", "2/3", 0.5], ["Cr", "1f", "2/3", "1/3", 0.5], ["Cl", "6l", 0.377, 0.0131, 0.3282]]}}, "notes_on_the_results": {"notes": ["The crystal's relaxation began in space group P312 with 9 atoms in the primitive cell, and didn't keep that symmetry.", "Through its 6 Cl, Cu shares edges with 3 Cr. Through its 6 Cl, Cr shares edges with 3 Cu. That count leaves out Cs.", "Occupations of the d shells' natural orbitals, out of 1 for each spin, with U = 1 eV on Cr: Cr, majority 0.98 × 3, 0.37, 0.36 and minority 0.26, 0.25, 0.09, 0.08 × 2.", "The crystal has moments on Cu, which has no U, and in our tests on such compounds the gap in r²SCAN+U+rVV10 was typically a third of HSE06's."]}, "run_times": {"relaxation_and_ground_state": ["The learned potential PET-OMat, first guess at the structure, which DFT may not use (9 atoms): 11 s on 4 vCPUs (AMD EPYC).", "r²SCAN+U+rVV10 single point, 13 runs (9 atoms): from 16 s to 43 s (both of those: 48 k-points, spin-polarised) on 4 vCPUs (Intel Xeon), summing to 6.0 min.", "r²SCAN+U+rVV10 single point, 16 runs (spin-polarised): from 5 s (18 atoms, 24 k-points, light settings) to 35 s (18 atoms, 80 k-points) on 16 vCPUs, summing to 4.4 min.", "r²SCAN+U+rVV10 search for the lowest filling of the orbitals (9 atoms, 12 k-points, spin-polarised, light settings): 42 s on 4 vCPUs (Intel Xeon).", "r²SCAN+U+rVV10 relaxation, 4 runs (spin-polarised): from 9 s (9 atoms, 72 k-points, 5 steps) to 28 s (9 atoms, 81 k-points, 6 steps) on 16 vCPUs, summing to 73 s.", "r²SCAN+U+rVV10 single point with band energies, 2 runs (18 atoms, 80 k-points, spin-polarised): 20 s (bands at 38 k-points) and 31 s (bands at 87 k-points) on 16 vCPUs (AMD EPYC).", "Together these used 2.2 vCPU-hours."]}}